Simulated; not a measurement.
{"formula": "C15H16O2S", "space_group": "P-1", "property": "band gap under pressure", "method": {"name": "r²SCAN+rVV10, from cells of slightly less and more volume with the shape and atoms relaxed, at 0 K", "program": "dft", "known_error": "In our tests of r²SCAN on nine mostly stiff crystals without moments, the gap's dE/d ln V was on average 1.0 eV from the measured one and its dE/dP 7 meV per GPa, though a soft crystal's error per GPa can be many times that."}, "notes": ["Its molecules, chains or layers are only weakly bound to one another, so the modulus, and any slope per GPa, is rough.", "The remaining notes are on the crystal's structure and ground state.", "In a crystal of molecules, the gap in r²SCAN+rVV10 was typically 35 to 45% narrower than by G₀W₀ in our tests."], "caution": "Some of these results are doubtful; see the notes after them.", "values": {"gap_slope_with_pressure_meV_per_GPa": -107, "gap_slope_with_log_volume_eV": 1.25, "least_direct_gap_slope_with_log_volume_eV": 0.63, "hydrostatic_bulk_modulus_GPa": 11.6}, "structure": {"cell": {"a": 6.917, "b": 8.642, "c": 10.465, "alpha": 91.65, "beta": 99.81, "gamma": 95.59}, "sites": [["C", "2i", 0.0263, 0.2976, 0.0504], ["C", "2i", 0.0953, 0.885, 0.7946], ["C", "2i", 0.0804, 0.2265, 0.182], ["C", "2i", 0.1175, 0.5074, 0.2747], ["C", "2i", 0.1338, 0.3509, 0.2921], ["C", "2i", 0.1523, 0.7787, 0.3591], ["C", "2i", 0.1743, 0.6171, 0.379], ["C", "2i", 0.2046, 0.3064, 0.4176], ["C", "2i", 0.2521, 0.5698, 0.5036], ["C", "2i", 0.2574, 0.1331, 0.1775], ["C", "2i", 0.2665, 0.4109, 0.5246], ["C", "2i", 0.3425, 0.3537, 0.651], ["C", "2i", 0.3765, 0.2021, 0.6788], ["C", "2i", 0.4525, 0.183, 0.8106], ["C", "2i", 0.4761, 0.3195, 0.8839], ["H", "2i", 0.0088, 0.7951, 0.0257], ["H", "2i", 0.0652, 0.9373, 0.7004], ["H", "2i", 0.103, 0.6383, 0.9535], ["H", "2i", 0.0616, 0.5499, 0.1806], ["H", "2i", 0.1273, 0.9793, 0.8695], ["H", "2i", 0.0883, 0.808, 0.2599], ["H", "2i", 0.1484, 0.3761, 0.0278], ["H", "2i", 0.227, 0.8238, 0.7977], ["H", "2i", 0.2124, 0.1835, 0.433], ["H", "2i", 0.2215, 0.0465, 0.0964], ["H", "2i", 0.2821, 0.7779, 0.5659], ["H", "2i", 0.2953, 0.0717, 0.2666], ["H", "2i", 0.349, 0.1075, 0.6059], ["H", "2i", 0.3873, 0.2093, 0.1643], ["H", "2i", 0.4874, 0.0728, 0.8499], ["H", "2i", 0.4693, 0.662, 0.0133], ["O", "2i", 0.1985, 0.8836, 0.4454], ["O", "2i", 0.3116, 0.6752, 0.6016], ["S", "2i", 0.4063, 0.4712, 0.7921]], "relaxed_in": "r²SCAN+rVV10", "starting_structure": "a measured one from the Crystallography Open Database"}, "ground_state": {"method": "r²SCAN+rVV10", "program": "dft", "energy_above_hull_meV_per_atom": 150, "band_gap_eV": 2.15, "magnetic_order": "none"}, "notes_on_the_results": {"notes": ["With 2% less and more volume (steps of 0.02 in ln V), and the shape and atoms relaxed, the pressure changes by +0.25 and −0.21 GPa, which is a bulk modulus of 11.6 GPa. Each 1% of volume changes a by 0.51%, b by 0.23% and c by 0.28%, and the angles too.", "The r²SCAN+rVV10 gap changes by −26 meV when squeezed and by +24 meV when stretched, so dE/d ln V is 1.25 eV and dE/dP is −107.5 meV per GPa.", "The least direct gap changes by −13 meV when squeezed and by +12 meV when stretched, so its dE/d ln V is 0.63 eV and its dE/dP is −54.1 meV per GPa.", "A slope of under 1 eV in the volume is within the method's error, so even its sign is unsure.", "The remaining notes are on the crystal's structure and ground state.", "Its volume ends 8% smaller than in the measured structure from which it began. The calculation leaves out thermal and zero-point expansion."]}, "run_times": {"this_property": ["r²SCAN+rVV10 relaxation in a fixed cell, 11 runs (68 atoms, 72 k-points): from 14 s (1 step) to 3.4 min (10 steps) on 16 vCPUs, summing to 19 min.", "r²SCAN+rVV10 single point with band energies, 3 runs (68 atoms, 18 k-points, bands at 38 k-points): 8 to 23 s each on 16 vCPUs, summing to 46 s.", "Together these used 5.3 vCPU-hours."]}}